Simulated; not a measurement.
{"formula": "SrPbGeO4", "space_group": "P2_12_12_1", "property": "band gap", "method": {"name": "HSE06, without phonons or spin–orbit coupling, but for the values that name the coupling", "program": "dft", "known_error": "In our tests on 56 compounds of Tl, Pb or Bi, HSE06 without spin–orbit coupling missed the measured gap by 0.5 eV on average, and was usually too wide."}, "notes": ["HSE06's band edges were sought on its k-mesh, at points where the ground state's bands lie at or near their edges, and where its own levels pointed to a narrower gap. So a place that symmetry doesn't fix is usually taken from those bands, and is only rough.", "The change that spin–orbit coupling makes to the gap is from HSE06 made self-consistent with it.", "In our tests on 16 gaps under 4 eV, HSE06 with the coupling was 0.2 eV narrower than measured on average, and it can be 1 eV narrower in an ionic crystal.", "Coordinates of k are in the reciprocal axes of the conventional cell."], "structure": {"cell": {"a": 6.008, "b": 7.323, "c": 9.966}, "sites": [["Sr", "4a", 0.0209, 0.2484, 0.2075], ["Pb", "4a", 0.0681, 0.4371, 0.592], ["Ge", "4a", 0.0247, 0.9634, 0.587], ["O", "4a", 0.0458, 0.5607, 0.0693], ["O", "4a", 0.1075, 0.7374, 0.5499], ["O", "4a", 0.2114, 0.4898, 0.8082], ["O", "4a", 0.2493, 0.9455, 0.1738]], "relaxed_in": "r²SCAN", "starting_structure": "a calculated one from the Materials Project"}, "values": {"band_gap_eV": 4.78, "gap_type": "indirect", "valence_top_at": "near k = (0.28, 0.44, 0)", "conduction_bottom_at": "near k = (0.5, 0.29, 0.5)", "least_direct_gap_eV": 4.84, "least_direct_gap_at": "near k = (0, 0.42, 0)", "band_gap_with_spin_orbit_eV": 4.49, "gap_type_with_spin_orbit": "indirect, but nearly direct", "least_direct_gap_with_spin_orbit_eV": 4.5}, "ground_state": {"method": "r²SCAN", "program": "dft", "energy_above_hull_meV_per_atom": 0, "band_gap_eV": 4.04, "band_gap_with_spin_orbit_eV": 3.73, "magnetic_order": "none"}, "run_times": {"this_property": ["HSE06 single point with band energies, 2 runs (28 atoms): 48 s (12 k-points, bands at 5 k-points) and 2.1 min (18 k-points, bands at 11 k-points) on 16 vCPUs (AMD EPYC).", "HSE06+SOC single point with band energies (28 atoms, 12 k-points, bands at 5 k-points): 6.0 min on 32 vCPUs (AMD EPYC).", "Together these used 4.0 vCPU-hours."]}}